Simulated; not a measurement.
{"formula": "Sr3SnO", "space_group": "Pm-3m", "property": "point defect", "of": {"defect": "Mn on Sr's site"}, "method": {"name": "r²SCAN+rVV10 supercell at one k-point, searched from several starting structures in PBEsol, corrected for its size, and set against HSE06's band edges", "program": "VASP 6.6.1, with our DFT code for the band edges and the permittivity, and pydefect 0.10.1 for the correction", "known_error": "Twenty-nine levels of Ti to Cu, nearly all in tetrahedral semiconductors, were 0.2 eV from measured ones on average, but both in gaps of over 3.5 eV were 0.8 too high; formation energies were 0.5 eV off for Schottky and Frenkel pairs, nearly all in halides, and a like calculation of neutral oxygen vacancies was 0.8 eV off; those tests had no host whose gap r²SCAN closes."}, "notes": ["Where Mn has a partly filled d or f shell, its levels are less sure, since r²SCAN misplaces such a shell.", "O₂ is taken as no richer than at 1000 K and 1 bar, and all else is at 0 K.", "The values leave out spin–orbit coupling."], "caution": "Some of these results are doubtful; see the notes after them.", "values": {"host_band_gap_eV": 0.16, "stable_charges": [0], "transition_levels": [], "formation_energy_with_fermi_level_at_valence_band_top_eV": {"0": 1.45, "-1": 2.03}, "formation_energy_with_fermi_level_in_mid_gap_eV": 1.45, "growth_for_these_energies": {"favours_the_defect": "most", "chemical_potentials_from_elements_at_0_K_eV": {"Mn": 0.0, "Sr": -0.98}, "in_equilibrium_with": ["solid SrO from the Materials Project", "solid SrMnSn from the Materials Project"]}, "unpaired_electrons": {"0": 5}}, "structure": {"cell": {"a": 5.121}, "sites": [["Sr", "3c", 0, 0.5, 0.5], ["Sn", "1a", 0, 0, 0], ["O", "1b", 0.5, 0.5, 0.5]], "relaxed_in": "r²SCAN+rVV10", "starting_structure": "a calculated one from the Materials Project"}, "ground_state": {"method": "r²SCAN+rVV10", "program": "our DFT code", "energy_above_hull_meV_per_atom": 0, "magnetic_order": "none"}, "notes_on_the_results": {"notes": ["Charges from +3 to −1 were calculated, in a supercell of 50 atoms whose images lie 11.5 Å apart. There, at one mean-value k-point, away from Γ, VASP relaxed 24 defect structures with PBEsol, and then, with r²SCAN+rVV10, the best at each charge that the defect held. A relaxation stops, often at its first step in the second functional, once it is predicted to gain under 4 meV more in the first or 8 meV in the second, and that gain is counted. One that runs out of steps may have up to 50 meV left. The size correction (after Kumagai and Oba) uses a static permittivity of 47, from our DFT code's perturbation theory with r²SCAN. That functional gives this crystal next to no gap, so the permittivity is a rough one, from a coarse k-mesh that avoids the points of high symmetry.", "Aligned by the mean electrostatic potential, HSE06's valence-band top lies 0.12 eV below r²SCAN+rVV10's, and its conduction-band bottom 0.04 eV above r²SCAN+rVV10's, whose gap is 0.00 eV with the supercell's settings. Since its bands meet or nearly do, r²SCAN+rVV10's edges needn't be the same states as HSE06's, so whatever rests on them is rough. Unless it is said below, a deep level stays put while those edges move, so its depth changes by that edge's shift.", "The defect is neutral at every Fermi level, with no level in the gap. No negative state was found to be stable in the gap (though the crossing (0/−1) lies only 0.42 eV inside the conduction band).", "At a charge of 0, with five unpaired electrons and 95% of the atoms' spin on one Mn, it has 2 O at 2.06 Å and 4 Sn at 3.68 Å, where Sr had 2 O at 2.56 Å and 4 Sn at 3.62 Å.", "With the Fermi level at the valence-band top, the formation energy is 6.86 eV at a charge of +3 and 3.34 eV at +1. By these runs those charges are never stable, and in a larger cell the defect may not keep them.", "At a charge of −1, where it isn't stable, the last carriers may be the band's own, which only so small a cell holds near the defect. Places off the site weren't searched at a charge of +3, and so small an ion may lie lower at one. Only the nearest neighbours are listed, so longer bonds may be left out.", "The remaining notes are on the crystal's structure and ground state.", "The ground state's bands, in r²SCAN+rVV10, touch or overlap only slightly, and that functional can close a real gap."]}, "run_times": {"this_property": ["Our DFT code, r²SCAN single point, 2 runs (5 atoms): 6 s (5×5×5 k-mesh) and 9 s (686 k-points) on 4 vCPUs (AMD EPYC).", "Our DFT code, r²SCAN single point with band energies, 4 runs (5 atoms): from 5 s (128 k-points, bands at 4 k-points) to 22 s (500 k-points, bands at 204 k-points) on 4 vCPUs (AMD EPYC), summing to 47 s.", "Our DFT code, HSE06 single point (5 atoms, 108 k-points): 8 s on 16 vCPUs (AMD EPYC).", "Our DFT code, HSE06 single point with band energies, 3 runs (5 atoms, 108 k-points, bands at 2 k-points): 16 to 23 s each on 16 vCPUs (AMD EPYC), summing to 59 s.", "Our DFT code, r²SCAN DFPT permittivity and Born charges with their ground state (5 atoms, 54 k-points): 31 s on 4 vCPUs (AMD EPYC).", "Our DFT code, r²SCAN DFPT Γ-point phonons with their ground state (5 atoms, 54 k-points): 1.8 min on 4 vCPUs (AMD EPYC).", "pydefect, finite-size charge corrections, 24 runs: 2 to 4 s each on 4 vCPUs, summing to 54 s.", "Its runs, timed or not, include those on the perfect crystal, and any on an element, but not those behind its hull of competing phases."]}}